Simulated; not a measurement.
{"formula": "CaV3(P2O7)2", "space_group": "P2_1/c", "property": "Bader charges", "method": {"name": "r²SCAN+U (U = 1 eV on V), with Bader's analysis of the density", "program": "our DFT code", "known_error": "In our tests on over 100 crystals, our DFT code's and VASP's mean charges of an element differed by 0.01 e in the median, and by about 0.3 e at most, in perchlorates, where our DFT code's match a calculation with all the electrons."}, "notes": ["Sites are numbered by element in the order of the structure's list, and are given only where an element's atoms differ by 0.05 e or more.", "A Bader charge is not an oxidation state: in a salt it's usually smaller, and in an alloy it also counts how the atoms share the space.", "Our own script averages the atoms' charges, and gives any maximum of the density on a bond between two like atoms of a non-metal or metalloid to those atoms.", "The remaining notes are on the crystal's structure and ground state.", "In our tests on oxides, the gap in r²SCAN with a U missed measured ones by 0.5 eV on average, and was about as often too wide as too narrow.", "r²SCAN+U can choose the wrong magnetic order, or give one to a crystal that really has none."], "values": {"mean_charges_e": {"Ca": 1.71, "V": 1.59, "P": 3.88, "O": -1.57}, "charges_of_unlike_sites_e": {"O1": -1.56, "O2": -1.57, "O3": -1.63, "O4": -1.58, "O5": -1.56, "O6": -1.56, "O7": -1.55}, "mean_basin_volumes_Å3": {"Ca": 12.7, "V": 10.3, "P": 2.8, "O": 14.3}}, "structure": {"cell": {"a": 7.47, "b": 7.665, "c": 9.549, "beta": 111.51}, "sites": [["Ca", "2a", 0, 0, 0], ["V", "2b", 0.5, 0, 0], ["V", "4e", 0.3155, 0.1311, 0.4753], ["P", "4e", 0.0956, 0.0662, 0.7045], ["P", "4e", 0.3716, 0.7056, 0.1885], ["O", "4e", 0.1052, 0.5267, 0.802], ["O", "4e", 0.1192, 0.1949, 0.5923], ["O", "4e", 0.1704, 0.6206, 0.1736], ["O", "4e", 0.2226, 0.1149, 0.8686], ["O", "4e", 0.3206, 0.6225, 0.6052], ["O", "4e", 0.4642, 0.5805, 0.1115], ["O", "4e", 0.4824, 0.7164, 0.357]], "relaxed_in": "r²SCAN+U (U = 1 eV on V)", "starting_structure": "a calculated one from the Alexandria database"}, "ground_state": {"method": "r²SCAN+U", "program": "our DFT code", "energy_above_hull_meV_per_atom": 3, "magnetic_order": "antiferromagnetic"}, "run_times": {"this_property": ["Our DFT code, r²SCAN+U single point with Bader charges (88 atoms, 40 k-points, spin-polarised): 4.6 min on 16 vCPUs (AMD EPYC)."]}}